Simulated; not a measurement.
{"formula": "Sn3GeSe4", "space_group": "Pm", "property": "point defect", "of": {"defect": "interstitial H"}, "method": {"name": "DD-RSH-CAM supercell at one k-point, with the atoms held where r²SCAN+rVV10 left them after a search in PBEsol, and corrected for its size", "program": "VASP 6.6.1, with our DFT code for the band gap and the permittivities, and pydefect 0.10.1 for the correction", "known_error": "Hydrogen's levels were 0.13 eV from measured ones on average in eight semiconductors."}, "notes": ["Charges from +3 to −1 were calculated, in a supercell of 48 atoms whose images lie 10.0 Å apart. There, at one mean-value k-point, away from Γ, VASP relaxed 18 defect structures with PBEsol, and then, with r²SCAN+rVV10, the best at each charge that the defect held. A relaxation stops, often at its first step in the second functional, once it is predicted to gain under 4 meV more in the first or 8 meV in the second, and that gain is counted. One that runs out of steps may have up to 50 meV left. The size correction (after Kumagai and Oba) uses a static permittivity of 24 to 34 by axis.", "Only its likeliest places were calculated, so a lower one may have been missed. Only the nearest neighbours are listed, so longer bonds may be left out."], "caution": "Some of these results are doubtful; see the notes after them.", "structure": {"cell": {"a": 4.579, "b": 4.039, "c": 11.367, "beta": 90.19}, "sites": [["Sn", "1a", 0, 0, 0], ["Sn", "1a", 0.2706, 0, 0.4906], ["Sn", "1b", 0.4959, 0.5, 0.7297], ["Ge", "1b", 0.7556, 0.5, 0.2351], ["Se", "1a", 0.3972, 0, 0.2528], ["Se", "1a", 0.8991, 0, 0.7574], ["Se", "1b", 0.4025, 0.5, 0.9668], ["Se", "1b", 0.8691, 0.5, 0.4547]], "relaxed_in": "r²SCAN+rVV10", "starting_structure": "a calculated one from the Open Quantum Materials Database"}, "values": {"host_band_gap_eV": 0.87}, "ground_state": {"method": "r²SCAN+rVV10", "program": "our DFT code", "energy_above_hull_meV_per_atom": 14, "magnetic_order": "none"}, "notes_on_the_results": {"notes": ["VASP then ran DD-RSH-CAM on three of the defect's structures and on the perfect cell, with the atoms held. Those are the states that were stable in r²SCAN or might become so, and the hybrid hasn't tested any other charge. The valence-band top is the perfect cell's highest level, moved by r²SCAN's step from its k-point to the true top, and the gap of 0.9 eV is DD-RSH-CAM's by our DFT code. These values leave out spin–orbit coupling, which narrows the ground state's gap by 0.03 eV. DD-RSH-CAM's share of exact exchange falls from 100% at short range to 7% at long range, which is the inverse of the crystal's electronic permittivity, and is half way between at 0.4 Å.", "As the Fermi level rises through the gap, the defect's charge seems to go from +1 to −1. (+1/−1) isn't settled: at a charge of 0, not every starting structure settled in the search for a distortion that traps its electron. Whatever that state's energy, the charges +1 and −1 cross 0.76 eV above the valence-band top and 0.11 eV below the conduction-band bottom, so the donor level is at least that deep. The charge of −1 may not be stable at all, since the state at a charge of 0 may lie lower.", "Counting from the valence-band top, the study from r²SCAN+rVV10's energies, in HSE06's gap of 0.9 eV, has (+1/−1) unsettled at 0.68 eV.", "At a charge of +1, it has 1 Ge at 1.55 Å. At a charge of −1, it has 1 Ge at 1.65 Å.", "Not every starting structure settled in the search for a distortion that traps an electron at a charge of +1, so a lower state at a charge of 0 may have been missed. In r²SCAN+rVV10 the lowest state at a charge of −1 came from the proton's own structure, and lies 0.37 eV below the best from the other starting structures. From +1 to that state the H stays bonded to Ge, and one Ge–Se bond lengthens from 2.40 to 3.11 Å.", "The remaining notes are on the crystal's structure and ground state.", "At its size, the gap in r²SCAN+rVV10 is typically 20 to 40% too narrow, by our tests, and can be under half the real one."]}, "run_times": {"this_property": ["Our DFT code, r²SCAN DFPT permittivity and Born charges with their ground state (8 atoms, 100 k-points, 840-point k-mesh for the density and further k-points of its own for the field's response): 3.2 min on 16 vCPUs (AMD EPYC).", "Our DFT code, RPA@r²SCAN dielectric matrix at one q-point with its ground state (8 atoms, 4 k-points, 877 empty bands, 150 eV screening cutoff): 30 s on 16 vCPUs (AMD EPYC).", "Our DFT code, DD-RSH-CAM single point (8 atoms, 72 k-points): 2.7 min on 16 vCPUs (AMD EPYC).", "Our DFT code, DD-RSH-CAM's screened stand-in single point with band energies (8 atoms, 72 k-points, bands at 6 k-points): 2.7 min on 16 vCPUs (AMD EPYC).", "Our DFT code, r²SCAN single point, 2 runs (8 atoms): 15 s (50 k-points) and 37 s (192 k-points) on 4 vCPUs (AMD EPYC).", "Our DFT code, r²SCAN single point with band energies (8 atoms, 100 k-points, bands at 178 k-points): 15 s on 16 vCPUs (AMD EPYC).", "Our DFT code, r²SCAN single point with band energies, 2 runs (8 atoms, 100 k-points): 30 s (bands at 56 k-points) and 32 s (bands at 68 k-points) on 4 vCPUs (AMD EPYC).", "Our DFT code, HSE06 single point with band energies (8 atoms, 72 k-points, bands at 6 k-points): 3.5 min on 16 vCPUs (AMD EPYC).", "Our DFT code, r²SCAN single point with band energies (8 atoms, 96 k-points, bands at 4 k-points): 16 s on 4 vCPUs (AMD EPYC).", "Our DFT code, r²SCAN DFPT Γ-point phonons, permittivity and Born charges with their ground state (8 atoms, 100 k-points, 840-point k-mesh for the density and further k-points of its own for the field's response): 3.2 min on 16 vCPUs (AMD EPYC).", "pydefect, finite-size charge corrections, 25 runs: 2 to 4 s each on 4 vCPUs (AMD EPYC), summing to 60 s.", "Its runs, timed or not, include those on the perfect crystal, and the semilocal search for the defect's structures."]}}